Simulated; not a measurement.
{"formula": "Bi2CuTiO6", "space_group": "P2_1/c", "property": "orbital make-up of the electronic states", "method": {"name": "r²SCAN+U (U = 3 eV on Cu and 1.4 eV on Ti), with Löwdin's projections of the states", "program": "our DFT code", "known_error": "In our tests on eleven compounds of Cr to Ni, VASP's U, which acts on other orbitals than our DFT code's, gave the d states 1 to 9 points more of the valence edge, in one made the lowest empty state another band's, and moved the d states' centre up by up to 0.4 eV and the anion's p down by up to 0.6 in the five where those were compared, while another choice of orbitals often changes a share by 10 to 60% of itself."}, "notes": ["Our DFT code projects the states on free atoms' orbitals, made orthogonal by Löwdin's method, and our own script averages over energy, so counts and shares are approximate.", "A shell's centre is the mean energy of the middle 80% of its filled states, over all its element's atoms, and its marks are the means around their 10% and 90% points. Its count includes its share of the bonds, so a formally empty shell has one too.", "What a shell has below the lowest energy that is counted, as in the 2s bands of N, O and F, is left out, so its count can be short.", "Energies are from the valence-band top, and states are counted down to −12 eV, or −17 for Bi 6s. A shell may have gaps between its marks, so its centre is a mean and needn't be a level. Weight in a distant band can pull a mark far out, and the centre too.", "The U lowers the filled states of the shell that it acts on and raises the empty ones, so these figures depend on its size.", "The shares of the highest filled and the lowest empty state are means over any states that are degenerate with them. Those within 0.3 eV can differ, since a flatter band nearby can outweigh that state.", "The rest of the states lies in shells that aren't named, such as most elements' outer s, or in no orbital, as between the atoms. Most metals' empty p shells aren't projected on, so their neighbours' counts and shares take in part of that weight.", "These states are calculated without spin–orbit coupling, which would split Bi 6p.", "The remaining notes are on the crystal's structure and ground state.", "In our tests on ten oxides and oxychlorides of divalent Cu, the gap in r²SCAN with a U missed measured ones by 0.4 eV on average, and was from 1.0 too narrow to 0.4 too wide.", "r²SCAN+U can choose the wrong magnetic order, or give one to a crystal that really has none.", "Where Cu is beyond divalent, the gap and the moments can be false: r²SCAN with a U gave both to LaCuO₃, whose films are paramagnetic metals (Wang et al., arXiv:2504.07369, 2025)."], "caution": "The crystal's structure or ground state is in some doubt; see the notes after the results.", "structure": {"cell": {"a": 5.323, "b": 5.515, "c": 9.806, "beta": 121.38}, "sites": [["Bi", "4e", 0.2205, 0.0469, 0.7396], ["Cu", "2a", 0, 0, 0], ["Ti", "2d", 0.5, 0, 0.5], ["O", "4e", 0.1569, 0.2028, 0.4565], ["O", "4e", 0.237, 0.7116, 0.4379], ["O", "4e", 0.3868, 0.0422, 0.2776]], "relaxed_in": "r²SCAN+U (U = 3 eV on Cu and 1.4 eV on Ti)", "starting_structure": "a calculated one from the Alexandria database"}, "values": {"filled_shells": {"Bi 6s": {"electrons_per_atom": 1.8, "centre_eV": -8.44, "lower_mark_eV": -10.3, "upper_mark_eV": -0.7}, "Bi 6p": {"electrons_per_atom": 1.2, "centre_eV": -4.23, "lower_mark_eV": -5.7, "upper_mark_eV": -2.2}, "Cu 3d": {"electrons_per_atom": 9.2, "centre_eV": -3.79, "lower_mark_eV": -5.7, "upper_mark_eV": -1.7}, "Ti 3d": {"electrons_per_atom": 1.9, "centre_eV": -3.68, "lower_mark_eV": -5.8, "upper_mark_eV": -1.2}, "O 2p": {"electrons_per_atom": 5.0, "centre_eV": -3.01, "lower_mark_eV": -5.5, "upper_mark_eV": -0.9}}, "shares_within_0.3_eV_of_the_valence_band_top_percent": {"O 2p": 76, "Bi 6s": 15, "Cu 3d": 4, "Ti 3d": 2, "Bi 6p": 1, "the rest": 2}, "shares_within_0.3_eV_of_the_conduction_band_bottom_percent": {"Cu 3d": 62, "O 2p": 24, "Ti 3d": 8, "Bi 6p": 1, "the rest": 5}, "shares_of_the_highest_filled_state_percent": {"O 2p": 77, "Bi 6s": 17, "Cu 3d": 4, "the rest": 2}, "shares_of_the_lowest_empty_state_percent": {"Cu 3d": 62, "O 2p": 23, "Ti 3d": 10, "the rest": 5}}, "ground_state": {"method": "r²SCAN+U", "program": "our DFT code", "energy_above_hull_meV_per_atom": 78, "magnetic_order": "antiferromagnetic"}, "notes_on_the_results": {"notes": ["The remaining notes are on the crystal's structure and ground state.", "The electrons with a U may settle in several states, and this is the lowest that a search found in this cell."]}, "run_times": {"this_property": ["Our DFT code, r²SCAN+U single point with density of states (40 atoms, 45 k-points, 420-point k-mesh for the density of states, spin-polarised): 5.2 min on 16 vCPUs (AMD EPYC)."]}}